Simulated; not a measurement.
{"property": "capture of carriers at a defect's level", "host": "crystalline InGaZnO₄, with Ga and Zn ordered in rows", "formula": "InGaZnO4", "space_group": "P2/m", "defect": "Al on a site of Ga next to N on a site of O", "symbol": "Al_Ga–N_O", "level": "(+2/+1)", "lies_on": "site 1 of O's 4 kinds (2 Ga and 2 Zn at a mean 1.99 Å in the crystal)", "method": "Every value is calculated by DFT, and not measured, in our plane-wave PAW DFT code. Each is under its method's name: the screened hybrid HSE06; DD-r²SCAN, which is r²SCAN with a share of 1/ε∞ = 0.247 of unscreened exact exchange; the middle-range hybrid HISS; or plain r²SCAN, whose gap is too narrow. The cell has 168 sites, on r²SCAN's lattice, with one mean-value k-point and smooth cutoffs centred on 510 eV (HSE06 and HISS) and 540 eV (DD-r²SCAN and r²SCAN). Each charge's start came from a search of many sites, shapes and spins in r²SCAN and HSE06, on an earlier build. HSE06 relaxed those starts. To find two states that a downhill path joins, one charge's structure is then given the other charge and relaxed. Each method relaxed both states at those spins, and followed each along the line through the minima, with closed shells kept unpolarised. Lower electronic states were searched for at both minima's structures, and not at the other points. The points take a looser SCF tolerance than the default, which moved a test's energy by under 0.2 meV. Where the carrier leaves its orbital on the defect, the difference of the two curves is extended as a straight line. Levels have Kumagai and Oba's correction (Phys. Rev. B 89, 195205), and count from that method's own band edges. The ions beyond the cell are added, as a second vibration that a point charge displaces, to the relaxation energies, Huang–Rhys factors, light, barriers and cross-sections. Cross-sections follow Alkauskas, Yan and Van de Walle (Phys. Rev. B 90, 075202), on each method's anharmonic curves. All take HSE06's electron–phonon coupling with the bands within 26 meV of the edge, uncorrected for the cell's charge, and a point charge's Sommerfeld factor at HSE06's harmonic mean mass. That analysis is by our own code. There is no spin–orbit coupling, dispersion term, vibrational entropy or narrowing of the gap by vibrations.", "lab_check": {"result": "This kind missed most of the marks that were set before it was compared with measurements. Only its levels passed. The figures are HSE06's, mostly for Si, Ge and GaN, and no gate oxide or silicon nitride was checked.", "levels": "Passed in HSE06 and DD-r²SCAN, and missed in the other two. 55 of 57 were found, and missed by 0.13 eV on average (10% of the gap), and by up to 0.67. DD-r²SCAN's missed by 0.13, HISS's by 0.18 and r²SCAN's by 0.28. Differences within a host missed by 0.14 eV, which is 90% of their mean size, though those over 0.2 eV had the right sign in 93% of pairs. The only three in oxides (Ga₂O₃ and ZnO) were all about 0.4 eV too shallow (34 to 71% of their depth). HSE06's gaps of GaN and AlN are 8% too narrow, and the other hybrids' 5 to 16% too wide. Oxides' gaps may be further off.", "relaxation_energies": "Missed. 20 were too large by 0.17 eV on average (53% of the measured mean), as an offset and not a factor, and the other hybrids' were larger still. In GaN about 0.07 eV of that comes from how the measured ones are defined. Changes within a host were good to 28%, and those over 0.1 eV had the right sign in 96% of pairs. Ten phonon energies were 37% too low, largely as they leave out the ions beyond the cell.", "light": "Missed. All 16 energies were too low, by 0.45 eV on average (17%; DD-r²SCAN's missed by 12% and HISS's by 11%) and by up to 1.3 in ZnO, though changes over 0.2 eV within a host all had the right sign. Ten widths in GaN were within 11% on average, but their order was unreliable.", "cross_sections": "Missed badly. 30 of 44 got a value. The 16 that release under three times their relaxation energy were off by a median factor of 10, and by up to 10⁵. The other 14 were off by a median factor of about 6,000, and by up to 10¹⁰ or more, nearly all too low, as were all 7 at attractive centres.", "barriers": "Missed. The cross-sections' own had a value for only 11, which missed by 0.02 eV on average, or as much as their size. Of the 16 classical barriers on the curves, 8 were under 0.1 eV, and the rest were 0.12 to 2.3 eV. So a high barrier or a small cross-section here doesn't show that the real capture is slow."}, "known_error": "A random sample, of 69 levels of 25 defects, was repeated in HSE06 in a cell about twice as large, at one k-point. In gaps over 2 eV the levels moved by 0.3% of the gap on average, the relaxation energies by 1.5% of their mean and the barriers by 5% of theirs. In narrower gaps those were 1.3%, 7% and 27%, the last mostly in a few cases. Cross-sections typically moved under twofold, but at worst by over 10⁵ (in Ge). By the later, fuller set of those repeats, about one in nine distances between the minima, and one in seven Huang–Rhys factors, moved by 10% or more. Searching 26 crossings in all coordinates changed their barriers by about 20% of their mean, and lowered 5 by over 0.1 eV. In a small cell, VASP's HSE06 repeated 172 sums of the two relaxation energies to 0.3% of their mean in the wider gaps, and to 0.5% in the narrower. In one more it ended in another electronic state, and was 55% higher. A barrier that rests on an extended curve is rough. Searching 61 defects again, with three times the random moves, found a lower state at 7 of their 183 stable charges (4%).", "definitions": "Q is the mass-weighted distance along the straight line from the higher charge's minimum (x = 0) to the lower's (x = 1). A charge's relaxation energy is its energy at the other's structure above its own minimum. Its phonon energy is from the cell's curvature along Q about that minimum, and its Huang–Rhys factor counts the phonons in its relaxation. A barrier on the curves is the least classical energy at which the two states meet, with the carrier at its band's edge. Tunnelling or a crossing off the line can make a real activation energy far lower, and a repulsive centre's field adds to it. Marcus's is (released − λ)²/4λ, for the mean relaxation energy λ, where the two are within twofold. A capture is inverted if it releases more than the final charge's relaxation energy. Light's energies are vertical ones, between the level and that band's edge. They're given where they lie in the gap and both charges keep the carrier on the defect, and don't show that it glows. A width is at half height, for a Gaussian. It takes one vibration along the line for all those in the cell, and so is narrower than they would give wherever soft and stiff ones both take part. A cross-section is for direct capture by many phonons alone, into one final structure, and is the coefficient over √(3kT/m), with the density-of-states mass. It leaves out capture through excited or hydrogen-like states, other vibrations, Auger capture and light, so a real one can be far larger. The carrier is taken to be in its band, though many oxides trap holes by themselves. A host's atom between the sites, with an empty site beside it, has sometimes just swung aside by about 1 Å, with its bonds whole. A small v is a vacancy.", "notes_with_values_in_HSE06_unless_they_name_another_method": ["Some of these results are doubtful; see the notes after them."], "band_gap_eV": {"HSE06": 3.02, "DD-r²SCAN": 4.08, "HISS": 4.04, "r²SCAN": 1.79}, "level_above_valence_band_eV": {"HSE06": 1.57, "DD-r²SCAN": 2.16, "HISS": 2.14, "r²SCAN": 0.62}, "distance_between_the_minima_u½Å": {"HSE06": 2.8, "DD-r²SCAN": 2.8, "HISS": 2.74, "r²SCAN": 2.94}, "longest_move_of_an_atom_Å": {"HSE06": 0.14, "DD-r²SCAN": 0.14, "HISS": 0.14, "r²SCAN": 0.21}, "part_of_each_relaxation_energy_from_ions_beyond_the_cell_eV": 0.26, "states": [{"charge": 2, "net_spin_μB": 1, "structure_in_HSE06": "One Al lies 0.44 Å from a 5-fold site of Ga, with 4 O at 1.76 to 2.04 Å and 1 N at 1.85 Å. One N lies 0.62 Å from a 4-fold site of O, with 1 O at 1.36 Å, 1 Al at 1.85 Å and 2 Zn at 2.12 Å. Those two atoms are 1.85 Å apart. Of the host's other atoms, these have drawn apart: O–In from 2.21 to 3.14 Å.", "relaxation_energy_eV": {"HSE06": 1.31, "DD-r²SCAN": 1.41, "HISS": 1.47, "r²SCAN": 1.01}, "phonon_energy_meV": {"HSE06": 37, "DD-r²SCAN": 39, "HISS": 40, "r²SCAN": 33}, "Huang_Rhys_factor": {"HSE06": 32.0, "DD-r²SCAN": 33.0, "HISS": 34.0, "r²SCAN": 26.0}}, {"charge": 1, "net_spin_μB": 0, "structure_in_HSE06": "One Al lies 0.31 Å from a 5-fold site of Ga, with 4 O at 1.80 to 1.91 Å and 1 N at 1.81 Å. One N lies 0.54 Å from a 4-fold site of O, with 1 O at 1.57 Å, 1 Al at 1.81 Å and 2 Zn at 1.98 Å. Those two atoms are 1.81 Å apart. Of the host's other atoms, these have drawn apart: O–In from 2.21 to 2.95 Å.", "relaxation_energy_eV": {"HSE06": 1.38, "DD-r²SCAN": 1.46, "HISS": 1.51, "r²SCAN": 1.2}, "phonon_energy_meV": {"HSE06": 33, "DD-r²SCAN": 34, "HISS": 37, "r²SCAN": 28}, "Huang_Rhys_factor": {"HSE06": 37.0, "DD-r²SCAN": 39.0, "HISS": 38.0, "r²SCAN": 37.0}}], "electron_capture": {"reaction": "Al_Ga–N_O(+2) + e⁻ → Al_Ga–N_O(+1)", "centre": "attractive", "energy_released_eV": {"HSE06": 1.45, "DD-r²SCAN": 1.93, "HISS": 1.91, "r²SCAN": 1.17}, "barrier_rests_on_an_extended_curve_in": "HSE06", "barrier_on_the_curves_eV": {"HSE06": 0.0, "DD-r²SCAN": 0.04, "HISS": 0.03, "r²SCAN": 0.0}, "Marcus's_barrier_eV": {"HSE06": 0.0, "DD-r²SCAN": 0.04, "HISS": 0.03, "r²SCAN": 0.0}, "emitted_light_eV": {"HSE06": 0.07, "DD-r²SCAN": 0.47, "HISS": 0.4}, "absorbed_light_that_frees_the_carrier_eV": {"HSE06": 2.76, "DD-r²SCAN": 3.33, "HISS": 3.37}, "doubts_on_the_cross_section": "The coupling along the line is very weak, as it is where symmetry forbids it, so other vibrations, or a band just past the edge, may carry the capture. An attractive centre often captures much faster through its hydrogen-like states.", "direct_multiphonon_cross_section_at_300_K_cm²": {"HSE06": 1.5e-17, "DD-r²SCAN": 5.4e-18, "HISS": 7.1e-18, "r²SCAN": 1.9e-17}, "its_range_among_the_hybrids_in_decades": 0.4, "in_HSE06": {"coupling_eV_per_u½Å": 0.0004, "coupling_taken_at": "Al_Ga–N_O(+1)", "Sommerfeld_factor_at_300_K": 14.0, "coefficient_at_300_K_cm³_per_s": 3.6e-10, "cross_section_cm²": {"150 K": 3.5e-17, "450 K": 9e-18}, "its_activation_energy_near_300_K_eV": -0.03}}, "hole_capture": {"reaction": "Al_Ga–N_O(+1) + h⁺ → Al_Ga–N_O(+2)", "centre": "repulsive", "energy_released_eV": {"HSE06": 1.57, "DD-r²SCAN": 2.16, "HISS": 2.14, "r²SCAN": 0.62}, "barrier_on_the_curves_eV": {"HSE06": 0.02, "HISS": 0.09, "r²SCAN": 0.05}, "Marcus's_barrier_eV": {"HSE06": 0.01, "DD-r²SCAN": 0.09, "HISS": 0.07, "r²SCAN": 0.05}, "emitted_light_eV": {"HSE06": 0.26, "DD-r²SCAN": 0.75, "HISS": 0.67}, "its_width_at_0_K_eV": {"DD-r²SCAN": 0.53}, "absorbed_light_that_frees_the_carrier_eV": {"HSE06": 2.95, "DD-r²SCAN": 3.61, "HISS": 3.65}, "direct_multiphonon_cross_section_at_300_K_cm²": {"HSE06": 2.4e-18, "DD-r²SCAN": 1.3e-19, "HISS": 3e-19, "r²SCAN": 5.2e-19}, "its_range_among_the_hybrids_in_decades": 1.3, "in_HSE06": {"coupling_eV_per_u½Å": 0.015, "coupling_taken_at": "Al_Ga–N_O(+2)", "Sommerfeld_factor_at_300_K": 0.00055, "coefficient_at_300_K_cm³_per_s": 2e-11, "cross_section_cm²": {"150 K": 2.3e-19, "450 K": 6.8e-18}, "its_activation_energy_near_300_K_eV": 0.07}}, "agreement_between_methods": {"the_level_lies": {"in the gap's upper half": "HSE06, DD-r²SCAN and HISS", "in the gap's lower half": "r²SCAN"}, "the_lower_barrier_on_the_curves_is": {"neither, within 0.05 eV or both too high": "HSE06", "the electron's": "DD-r²SCAN, HISS and r²SCAN"}, "the_electron's_capture_is": {"inverted": "HSE06, DD-r²SCAN and HISS", "not inverted": "r²SCAN"}, "the_hole's_capture_is": {"inverted": "HSE06, DD-r²SCAN and HISS", "not inverted": "r²SCAN"}, "range_of_λ_among_the_hybrids_as_percent_of_its_mean": 10}, "atoms_in_HSE06": {"orbital_that_takes_the_carrier": "By Löwdin's projections at x = 0.5 and one k-point, which can make like atoms differ, it has 49% on N1 (mostly p) and 28% on O1 (mostly p), and 1% on the half of the atoms that is furthest from the defect.", "bonds_and_near_distances_that_change_most_Å_from_+2_to_+1": ["O1–N1 1.360 → 1.570", "Zn2–N1 2.121 → 1.977", "Zn1–N1 2.116 → 1.978", "O1–Al1 2.036 → 1.913", "In1–O1 2.237 → 2.153", "Zn1–O5 2.330 → 2.402"], "columns": "atom | place at x = 0, in Å from the defect's middle | move to x = 1, in Å | moments at x = 0 and 1, in μB | Bader charges likewise", "nearest_atoms": ["Al1 | -0.75 -0.43 -0.33 | 0.07 0.04 0.10 | 0.02 0.00 | 2.56 2.56", "N1 | 0.75 0.43 0.33 | 0.07 0.04 -0.04 | 0.46 0.00 | -0.75 -1.12", "O1 | 0.10 0.06 1.46 | -0.11 -0.06 0.07 | 0.34 0.00 | -0.80 -1.04", "O2 | -2.21 0.54 -0.11 | -0.01 0.01 -0.03 | 0.00 0.00 | -1.49 -1.48", "O3 | -0.64 -2.18 -0.10 | 0.01 -0.01 -0.03 | 0.00 0.00 | -1.49 -1.48", "O4 | -0.56 -0.32 -2.12 | 0.01 0.01 0.04 | 0.00 0.00 | -1.46 -1.45", "Zn1 | 2.73 -0.32 0.25 | -0.10 -0.01 0.01 | 0.05 0.00 | 1.34 1.31", "Zn2 | 1.09 2.52 0.24 | -0.06 -0.08 0.02 | 0.05 0.00 | 1.34 1.31", "In1 | 1.20 0.69 3.30 | -0.03 -0.02 -0.10 | 0.01 0.00 | 1.99 2.00", "O5 | 2.52 -0.33 -2.07 | 0.02 -0.02 -0.07 | 0.01 0.00 | -1.33 -1.33"]}, "curves_in_HSE06": {"columns": "x | Q in u½Å | the cell's energy in eV above its own minimum, of Al_Ga–N_O(+2) | of Al_Ga–N_O(+1). Brackets mark a point that the curve leaves out, as one charge's electrons are changing their state there or before it, and a dash one that wasn't obtained.", "points": ["-1.24 | -3.46 | 2.628 | –", "-0.94 | -2.64 | 1.427 | (3.820)", "-0.65 | -1.81 | 0.626 | (2.896)", "-0.34 | -0.96 | 0.163 | (2.014)", "0.00 | 0.00 | 0.000 | 1.116", "0.25 | 0.70 | 0.077 | 0.616", "0.50 | 1.40 | 0.291 | 0.269", "0.75 | 2.10 | 0.622 | 0.066", "1.00 | 2.80 | 1.047 | 0.000", "1.36 | 3.81 | 1.774 | 0.134", "1.77 | 4.95 | (2.494) | 0.593", "2.19 | 6.13 | – | 1.392", "2.64 | 7.38 | – | 2.587"]}, "host_crystal": {"primitive_cell_Å": ["6.6346 0.0248 0.0275", "-1.6479 2.8543 0.0000", "1.6985 0.9806 8.6074"], "supercell_matrix": [[-2, -3, 1], [0, 3, -1], [-1, -3, -1]], "nearest_image_Å": 13.2, "means_over_directions_in_r²SCAN": {"optical_permittivity": 4.05, "static_permittivity": 11.9, "mean_longitudinal_optical_phonon_meV": 70}, "masses_of_one_band_and_valley_in_HSE06": {"electron": {"density_of_states": 0.25, "harmonic_mean": 0.25}, "hole": {"density_of_states": 2.1, "harmonic_mean": 1.7}}}, "notes_on_the_results": {"notes_with_values_in_HSE06_unless_they_name_another_method": ["This Al_Ga–N_O(+1) lies 0.28 eV above the lowest that was found at that charge, which lies on site 3 of O's 4 kinds (2 Ga and 2 Zn at a mean 2.03 Å in the crystal). The level between the two charges' lowest states, which needs a change of site, is at 1.30 eV from the valence band's edge.", "Al_Ga–N_O(+1) is never the lowest charge (a negative U), by at least 0.17 eV: +2 and 0 are equal at 1.12 eV from the valence band's edge, though their lowest states and its own aren't all on one kind of site."]}, "run_times": ["HSE06 relaxation and search for lower electronic states in our DFT code, 4 runs (168 atoms): 25 to 37 s each on one H100.", "HSE06 in our DFT code: both charges' relaxations, the points of both curves, and the searches for lower electronic states (168 atoms): 232 s on one H100.", "HSE06 relaxation of the perfect supercell, and band edges in the primitive cell, in our DFT code (168 atoms): 20 s on one H200.", "HSE06 electron–phonon couplings with the band edges in our DFT code (168 atoms): 160 s on one H100.", "DD-r²SCAN in our DFT code: both charges' relaxations, the points of both curves, and the searches for lower electronic states (168 atoms): 295 s on one H100.", "DD-r²SCAN relaxation of the perfect supercell, and band edges in the primitive cell, in our DFT code (168 atoms): 27 s on one H200.", "HISS in our DFT code: both charges' relaxations, the points of both curves, and the searches for lower electronic states (168 atoms): 316 s on one H100.", "HISS relaxation of the perfect supercell, and band edges in the primitive cell, in our DFT code (168 atoms): 41 s on one H200.", "r²SCAN in our DFT code: both charges' relaxations, the points of both curves, and the searches for lower electronic states (168 atoms): 996 s on 32 vCPUs (Intel Xeon 6975P-C).", "r²SCAN relaxation of the perfect supercell, and band edges in the primitive cell, in our DFT code (168 atoms): 18 s on 32 vCPUs (AMD EPYC)."]}